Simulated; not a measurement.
{"material": "ScGa₂ on 3C-SiC(110)", "family": "contacts to silicon carbide", "design": {"semiconductor": "3C-SiC", "face": "(110)", "contact": "ScGa2"}, "name": "ScGa₂ on 3C-SiC(110)", "semiconductor": "3C-SiC", "semiconductor_face": "(110)", "contact": "ScGa2", "contact_structure": "relaxed from COD 1523235", "contact_space_group": "Imma", "spin": "none, so any magnetic order is left out", "terminating_element": null, "segregated_element": null, "method": "Periodic cells of alternating semiconductor and contact, each with two interfaces and its own orientation of the contact, which takes the strain. The learned potential PET-MAD chose each cell's endings and arrangement. Our DFT code then relaxed all but the semiconductor's middle in r²SCAN (PAW, 480 eV). A barrier joins r²SCAN's Fermi level to the bulk's HSE06 band edges through the electrostatic potential in that middle, with spin–orbit coupling in the valence edge. It and the interface energy are means of the cell's two interfaces. The interface energy is against the bulk semiconductor and the strained contact, whose strain energy is the learned potential's, at the chemical potentials given, which are in the middle of any range that is left free, and against the pure element for any added atoms. That with no reservoir has each cell at the potentials that favour it least, of those that the two crystals allow. A relaxation has settled once its forces are under 0.12 eV/Å and the next step promises under 0.03 eV, or once they are under 0.35 eV/Å and two steps have gained under 0.03 eV.", "check_against_measurements": {"summary": "This method failed its comparison with measurements on such contacts. Against 8 published barriers of cleanly laid or reacted contacts on bare 6H-SiC, it was 0.39 eV off (root mean square), and 0.18 eV too high on average. Seven more, on oxygen-covered 3C-SiC, were 0.71 eV too low. Over all 15, the difference between two contacts was 0.51 eV off, which is worse than the 0.41 eV of predicting none, and had the right sign in only 12 of 23 pairs that differ by 0.2 eV or more. Most compounds, and interface energies, are unchecked. The calculated gaps are 0.11 to 0.14 eV under the measured ones in Hara's thesis (Kyoto University). So these values are this method's, and aren't known to be a real contact's.", "properties": {}}, "notes": ["every interface is clean and at 0 K; the search lets the outer 3 to 4 Å of each crystal mix, which for a reactive metal can take up most or all of the contact, as that may be only 11 Å thick", "the search is short and can miss the lowest arrangement, and the barriers have no image lowering or band bending", "the k-mesh is shifted to leave out the zone's centre, so states at a band's very edge aren't sampled; a negative barrier means that the Fermi level lies in the band, and its size is rough", "VASP supplied the band edges' small steps from the k-mesh to the true extrema, and the spin–orbit shift"], "electron_barrier_eV": 0.66, "hole_barrier_eV": 1.57, "hse06_band_gap_eV": 2.22, "interface_energy_J_per_m2": 1.77, "interface_energy_with_no_reservoir_J_per_m2": 2.34, "values_are": "means over the cells", "cells_without_a_result": 0, "barrier_standard_error_eV": 0.19, "barrier_standard_error_is": "from the 0.27 eV by which such a contact's cells usually scatter", "chemical_potentials_against_the_elements_eV": {"Si": -0.36, "C": -0.36, "Sc": -0.96, "Ga": -0.48}, "cells": [{"contact_face": "(101)", "contact_strains_percent": [-1.8, -6.7], "area_angstrom2": 26.8, "formula": "C28Ga12Sc8Si28", "electron_barrier_eV": 0.59, "hole_barrier_eV": 1.64, "interface_energy_J_per_m2": 1.79, "rough_electron_barriers_at_the_semiconductors_upper_and_lower_faces_from_the_field_in_its_middle_eV": [0.69, 0.48], "k_mesh": [6, 6, 1], "largest_force_eV_per_angstrom": 0.071, "relaxation_settled": true, "thickest_mixed_layer_angstrom": 0.0, "contact_atoms": 20, "contact_atoms_over_3.6_angstrom_from_the_semiconductors": 12, "structure_from_the_learned_potential": {"lattice_angstrom": [[3.079, 4.354, 0.0], [-3.079, 4.354, 0.0], [1.551, 0.612, 34.87]], "species": ["Ga", "Ga", "Ga", "Ga", "Sc", "Sc", "C", "C", "Si", "Si", "C", "Si", "Si", "C", "Si", "C", "Si", "C", "Si", "C", "Si", "C", "Si", "C", "Si", "C", "Si", "C", "Si", "C", "Si", "C", "Si", "C", "Si", "C", "Si", "C", "Si", "C", "Si", "C", "Si", "C", "Si", "C", "Si", "Si", "C", "C", "Si", "Si", "C", "C", "C", "C", "Si", "Si", "Si", "Si", "C", "C", "Sc", "Sc", "Ga", "Ga", "Ga", "Ga", "Sc", "Sc", "Ga", "Ga", "Ga", "Ga", "Sc", "Sc"], "cartesian_positions_angstrom": [[0.22, 3.887, -12.691], [-0.237, 8.239, -12.687], [-0.247, 6.091, -11.332], [0.226, 1.738, -11.338], [-1.546, 3.793, -10.393], [1.532, 4.318, -10.042], [-0.014, 7.645, -8.508], [0.015, 3.289, -8.509], [-1.537, 6.521, -8.439], [-1.539, 2.222, -8.379], [-1.54, 5.417, -6.934], [3.073, 4.34, -6.951], [0.004, 4.339, -6.951], [1.538, 5.428, -6.91], [-1.539, 6.533, -5.383], [-0.001, 7.62, -5.399], [-1.54, 2.183, -5.371], [0.001, 3.266, -5.399], [-3.079, 4.354, -3.848], [-1.539, 5.442, -3.848], [0.0, 4.354, -3.848], [1.539, 5.442, -3.848], [-1.539, 6.531, -2.309], [0.0, 7.619, -2.309], [-1.539, 2.177, -2.309], [0.0, 3.265, -2.309], [-3.079, 4.354, -0.77], [-1.539, 5.442, -0.77], [0.0, 4.354, -0.77], [1.539, 5.442, -0.77], [-1.539, 6.531, 0.77], [0.0, 7.619, 0.77], [-1.539, 2.177, 0.77], [0.0, 3.265, 0.77], [-3.079, 4.354, 2.309], [-1.539, 5.442, 2.309], [0.0, 4.354, 2.309], [1.539, 5.442, 2.309], [-1.539, 6.531, 3.848], [0.0, 7.619, 3.848], [-1.539, 2.177, 3.848], [0.0, 3.265, 3.848], [-3.079, 4.354, 5.386], [-1.539, 5.441, 5.392], [0.0, 4.354, 5.389], [1.539, 5.442, 5.391], [-1.541, 2.174, 6.932], [1.54, 2.175, 6.931], [0.0, 7.618, 6.927], [-0.001, 3.262, 6.932], [0.0, 0.001, 8.458], [-0.0, 4.355, 8.463], [-1.541, 5.44, 8.478], [1.54, 5.44, 8.48], [-0.002, 7.595, 9.992], [-0.0, 3.245, 10.009], [-1.541, 6.511, 10.037], [-1.539, 2.159, 10.037], [0.0, 4.376, 11.502], [-0.0, 8.681, 11.506], [1.538, 5.458, 11.588], [-1.537, 5.458, 11.59], [-0.001, 1.875, 13.244], [-0.002, 6.325, 13.358], [-1.437, 4.062, 14.459], [1.431, 4.062, 14.46], [-1.368, 1.89, 15.832], [-1.713, 6.244, 15.834], [0.002, 8.25, 17.035], [0.003, 4.4, 17.323], [-1.302, 2.052, 18.384], [1.307, 2.048, 18.386], [1.771, 4.243, 19.643], [-1.769, 4.242, 19.647], [0.003, 6.245, 20.689], [0.002, 2.503, 21.107]]}, "structure_relaxed_in_r2scan": {"lattice_angstrom": [[3.079, 4.354, 0.0], [-3.079, 4.354, 0.0], [1.543, 0.266, 35.02]], "species": ["Ga", "Ga", "Ga", "Ga", "Sc", "Sc", "C", "C", "Si", "Si", "C", "Si", "Si", "C", "Si", "C", "Si", "C", "Si", "C", "Si", "C", "Si", "C", "Si", "C", "Si", "C", "Si", "C", "Si", "C", "Si", "C", "Si", "C", "Si", "C", "Si", "C", "Si", "C", "Si", "C", "Si", "C", "Si", "Si", "C", "C", "Si", "Si", "C", "C", "C", "C", "Si", "Si", "Si", "Si", "C", "C", "Sc", "Sc", "Ga", "Ga", "Ga", "Ga", "Sc", "Sc", "Ga", "Ga", "Ga", "Ga", "Sc", "Sc"], "cartesian_positions_angstrom": [[0.148, 3.888, -12.755], [-0.155, 8.241, -12.756], [-0.212, 6.085, -11.432], [0.202, 1.73, -11.436], [-1.542, 3.816, -10.37], [1.536, 4.282, -10.076], [-0.01, 7.648, -8.516], [0.008, 3.293, -8.516], [-1.54, 6.52, -8.44], [-1.54, 2.16, -8.414], [-1.539, 5.418, -6.931], [3.071, 4.342, -6.956], [0.008, 4.342, -6.956], [1.54, 5.43, -6.881], [-1.539, 6.533, -5.387], [-0.001, 7.619, -5.395], [-1.539, 2.182, -5.374], [0.001, 3.266, -5.395], [-3.079, 4.354, -3.848], [-1.539, 5.442, -3.848], [0.0, 4.354, -3.848], [1.539, 5.442, -3.848], [-1.539, 6.531, -2.309], [0.0, 7.619, -2.309], [-1.539, 2.177, -2.309], [0.0, 3.265, -2.309], [-3.079, 4.354, -0.77], [-1.539, 5.442, -0.77], [0.0, 4.354, -0.77], [1.539, 5.442, -0.77], [-1.539, 6.531, 0.77], [0.0, 7.619, 0.77], [-1.539, 2.177, 0.77], [0.0, 3.265, 0.77], [-3.079, 4.354, 2.309], [-1.539, 5.442, 2.309], [0.0, 4.354, 2.309], [1.539, 5.442, 2.309], [-1.539, 6.531, 3.848], [0.0, 7.619, 3.848], [-1.539, 2.177, 3.848], [0.0, 3.265, 3.848], [-3.079, 4.354, 5.387], [-1.54, 5.443, 5.389], [0.001, 4.356, 5.388], [1.541, 5.444, 5.39], [-1.541, 2.178, 6.934], [1.542, 2.178, 6.932], [-0.0, 7.621, 6.926], [0.0, 3.262, 6.925], [0.001, 0.009, 8.458], [-0.0, 4.356, 8.462], [-1.536, 5.444, 8.474], [1.537, 5.443, 8.475], [0.0, 7.607, 9.977], [0.0, 3.246, 9.994], [-1.536, 6.52, 10.036], [-1.542, 2.166, 10.036], [-0.0, 4.329, 11.529], [-0.0, 8.678, 11.523], [1.536, 5.479, 11.6], [-1.536, 5.479, 11.6], [-0.0, 1.864, 13.312], [-0.0, 6.353, 13.24], [-1.454, 4.068, 14.508], [1.454, 4.068, 14.507], [-1.573, 1.888, 15.85], [-1.506, 6.242, 15.85], [-0.0, 8.375, 17.147], [-0.0, 4.123, 17.26], [-1.441, 1.91, 18.413], [1.441, 1.911, 18.413], [1.659, 4.086, 19.714], [-1.659, 4.086, 19.713], [-0.0, 6.133, 20.848], [0.0, 2.087, 21.047]]}}, {"contact_face": "(001)", "contact_strains_percent": [6.5, -6.7], "area_angstrom2": 53.6, "formula": "C52Ga24Sc16Si52", "electron_barrier_eV": 0.72, "hole_barrier_eV": 1.5, "interface_energy_J_per_m2": 1.75, "k_mesh": [4, 4, 1], "largest_force_eV_per_angstrom": 0.089, "relaxation_settled": true, "thickest_mixed_layer_angstrom": 0.0, "contact_atoms": 40, "contact_atoms_over_3.6_angstrom_from_the_semiconductors": 24, "structure_from_the_learned_potential": {"lattice_angstrom": [[6.157, 4.354, 0.0], [-6.157, 4.354, 0.0], [-3.068, 2.168, 33.556]], "species": ["Ga", "Ga", "Ga", "Ga", "Ga", "Ga", "Ga", "Ga", "Sc", "Sc", "Sc", "Sc", "C", "C", "C", "C", "Si", "Si", "Si", "Si", "Si", "Si", "Si", "Si", "C", "C", "C", "C", "Si", "C", "Si", "C", "Si", "C", "Si", "C", "Si", "C", "Si", "C", "Si", "C", "Si", "C", "Si", "C", "Si", "C", "Si", "C", "Si", "C", "Si", "C", "Si", "C", "Si", "C", "Si", "C", "Si", "C", "Si", "C", "Si", "C", "Si", "C", "Si", "C", "Si", "C", "Si", "C", "Si", "C", "Si", "C", "Si", "C", "Si", "C", "Si", "C", "Si", "C", "Si", "C", "Si", "C", "Si", "C", "Si", "Si", "Si", "Si", "C", "C", "C", "C", "C", "C", "C", "C", "Si", "Si", "Si", "Si", "Si", "Si", "Si", "Si", "C", "C", "C", "C", "Sc", "Sc", "Sc", "Sc", "Ga", "Ga", "Ga", "Ga", "Ga", "Ga", "Ga", "Ga", "Sc", "Sc", "Sc", "Sc", "Ga", "Ga", "Ga", "Ga", "Ga", "Ga", "Ga", "Ga", "Sc", "Sc", "Sc", "Sc"], "cartesian_positions_angstrom": [[-3.303, 4.059, -12.795], [2.854, 4.059, -12.795], [0.201, 4.06, -12.794], [0.201, 8.414, -12.794], [2.952, 6.242, -11.389], [-3.205, 6.242, -11.388], [0.1, 1.887, -11.39], [0.1, 6.241, -11.39], [-1.548, 4.08, -10.359], [4.609, 4.08, -10.359], [-4.627, 4.162, -10.064], [1.53, 4.162, -10.064], [3.086, 3.289, -8.51], [-3.071, 3.289, -8.51], [-0.007, 7.642, -8.51], [-0.007, 3.289, -8.51], [-1.538, 6.532, -8.459], [-1.538, 2.178, -8.459], [1.541, 2.186, -8.39], [1.541, 6.54, -8.39], [3.088, 4.341, -6.954], [-3.069, 4.341, -6.954], [6.147, 4.34, -6.954], [-0.01, 4.34, -6.954], [-1.54, 5.435, -6.93], [4.617, 5.435, -6.93], [-4.619, 5.418, -6.91], [1.539, 5.417, -6.91], [1.539, 6.537, -5.375], [-0.001, 3.267, -5.398], [-1.539, 6.533, -5.383], [-3.077, 3.267, -5.398], [-1.539, 2.179, -5.383], [3.08, 3.267, -5.398], [1.54, 2.183, -5.375], [-0.001, 7.621, -5.398], [-3.079, 4.354, -3.848], [1.539, 5.442, -3.848], [0.0, 0.0, -3.848], [-1.539, 5.442, -3.848], [0.0, 4.354, -3.848], [-1.539, 1.088, -3.848], [3.079, 4.354, -3.848], [1.539, 1.088, -3.848], [-1.539, 6.531, -2.309], [-3.079, 3.265, -2.309], [1.539, 2.177, -2.309], [0.0, 7.619, -2.309], [1.539, 6.531, -2.309], [0.0, 3.265, -2.309], [-1.539, 2.177, -2.309], [3.079, 3.265, -2.309], [-6.157, 4.354, -0.77], [-1.539, 5.442, -0.77], [3.079, 4.354, -0.77], [1.539, 1.088, -0.77], [-3.079, 4.354, -0.77], [1.539, 5.442, -0.77], [0.0, 4.354, -0.77], [-1.539, 1.088, -0.77], [1.539, 2.177, 0.77], [0.0, 7.619, 0.77], [-1.539, 2.177, 0.77], [3.079, 3.265, 0.77], [-1.539, 6.531, 0.77], [-3.079, 3.265, 0.77], [1.539, 6.531, 0.77], [0.0, 3.265, 0.77], [3.079, 4.354, 2.309], [1.539, 1.088, 2.309], [0.0, 4.354, 2.309], [-1.539, 1.088, 2.309], [-6.157, 4.354, 2.309], [-1.539, 5.442, 2.309], [-3.079, 4.354, 2.309], [1.539, 5.442, 2.309], [-1.539, 2.177, 3.848], [3.079, 3.265, 3.848], [1.539, 6.531, 3.848], [0.0, 3.265, 3.848], [1.539, 2.177, 3.848], [0.0, 7.619, 3.848], [-1.539, 6.531, 3.848], [-3.079, 3.265, 3.848], [0.0, 4.351, 5.39], [-1.539, 1.085, 5.387], [-3.079, 4.351, 5.39], [1.539, 5.439, 5.39], [3.078, 4.351, 5.39], [-4.618, 5.44, 5.391], [0.001, -0.003, 5.39], [-1.54, 5.439, 5.388], [-1.539, 6.534, 6.916], [-1.539, 2.18, 6.916], [1.539, 2.176, 6.925], [1.539, 6.53, 6.925], [0.001, 7.616, 6.939], [3.077, 3.262, 6.938], [0.001, 3.263, 6.938], [-3.08, 3.262, 6.938], [-1.54, 5.412, 8.449], [4.617, 5.412, 8.449], [1.539, 5.43, 8.47], [1.539, 1.076, 8.471], [3.068, 4.336, 8.496], [-6.148, 4.336, 8.496], [-3.089, 4.335, 8.496], [0.009, 4.336, 8.496], [-1.539, 2.179, 9.93], [-1.539, 6.533, 9.93], [1.54, 2.172, 10.0], [1.54, 6.526, 10.0], [0.007, 7.635, 10.05], [3.072, 3.281, 10.05], [-3.085, 3.281, 10.05], [0.007, 3.281, 10.05], [4.617, 4.158, 11.606], [-1.54, 4.158, 11.606], [-4.619, 4.077, 11.901], [1.538, 4.077, 11.901], [-2.973, 6.232, 12.926], [3.184, 6.232, 12.926], [-0.112, 6.232, 12.926], [-0.112, 1.879, 12.926], [3.291, 4.051, 14.331], [-2.866, 4.051, 14.331], [-0.215, 8.405, 14.333], [-0.215, 4.051, 14.333], [1.54, 6.229, 15.368], [1.54, 1.875, 15.368], [-1.539, 1.868, 15.933], [-1.539, 6.222, 15.933], [2.863, 4.048, 16.869], [-3.294, 4.047, 16.869], [0.211, 8.403, 16.871], [0.211, 4.049, 16.871], [0.212, 1.872, 18.223], [0.212, 6.226, 18.223], [2.865, 6.225, 18.223], [-3.292, 6.225, 18.223], [4.618, 4.046, 19.164], [-1.539, 4.046, 19.164], [-4.619, 4.052, 19.726], [1.538, 4.052, 19.726]]}, "structure_relaxed_in_r2scan": {"lattice_angstrom": [[6.157, 4.354, 0.0], [-6.157, 4.354, 0.0], [-3.077, 2.178, 33.48]], "species": ["Ga", "Ga", "Ga", "Ga", "Ga", "Ga", "Ga", "Ga", "Sc", "Sc", "Sc", "Sc", "C", "C", "C", "C", "Si", "Si", "Si", "Si", "Si", "Si", "Si", "Si", "C", "C", "C", "C", "Si", "C", "Si", "C", "Si", "C", "Si", "C", "Si", "C", "Si", "C", "Si", "C", "Si", "C", "Si", "C", "Si", "C", "Si", "C", "Si", "C", "Si", "C", "Si", "C", "Si", "C", "Si", "C", "Si", "C", "Si", "C", "Si", "C", "Si", "C", "Si", "C", "Si", "C", "Si", "C", "Si", "C", "Si", "C", "Si", "C", "Si", "C", "Si", "C", "Si", "C", "Si", "C", "Si", "C", "Si", "C", "Si", "Si", "Si", "Si", "C", "C", "C", "C", "C", "C", "C", "C", "Si", "Si", "Si", "Si", "Si", "Si", "Si", "Si", "C", "C", "C", "C", "Sc", "Sc", "Sc", "Sc", "Ga", "Ga", "Ga", "Ga", "Ga", "Ga", "Ga", "Ga", "Sc", "Sc", "Sc", "Sc", "Ga", "Ga", "Ga", "Ga", "Ga", "Ga", "Ga", "Ga", "Sc", "Sc", "Sc", "Sc"], "cartesian_positions_angstrom": [[-3.219, 4.056, -12.752], [2.938, 4.056, -12.752], [0.139, 4.056, -12.752], [0.139, 8.41, -12.752], [3.107, 6.238, -11.428], [-3.05, 6.238, -11.428], [-0.029, 1.884, -11.428], [-0.029, 6.238, -11.428], [-1.539, 4.089, -10.27], [4.618, 4.088, -10.269], [-4.618, 4.126, -10.115], [1.539, 4.126, -10.115], [3.08, 3.292, -8.523], [-3.077, 3.292, -8.523], [-0.002, 7.646, -8.522], [-0.002, 3.292, -8.524], [-1.539, 6.499, -8.464], [-1.539, 2.145, -8.465], [1.539, 2.135, -8.439], [1.539, 6.489, -8.439], [3.079, 4.336, -6.958], [-3.074, 4.339, -6.96], [6.154, 4.338, -6.958], [-0.001, 4.337, -6.96], [-1.536, 5.426, -6.914], [4.615, 5.424, -6.917], [-4.618, 5.421, -6.898], [1.539, 5.424, -6.896], [1.542, 6.539, -5.378], [-0.003, 3.268, -5.394], [-1.54, 6.535, -5.385], [-3.074, 3.268, -5.395], [-1.538, 2.178, -5.386], [3.077, 3.265, -5.393], [1.536, 2.182, -5.38], [-0.001, 7.619, -5.394], [-3.079, 4.354, -3.848], [1.539, 5.442, -3.848], [0.0, 0.0, -3.848], [-1.539, 5.442, -3.848], [0.0, 4.354, -3.848], [-1.539, 1.088, -3.848], [3.079, 4.354, -3.848], [1.539, 1.088, -3.848], [-1.539, 6.531, -2.309], [-3.079, 3.265, -2.309], [1.539, 2.177, -2.309], [0.0, 7.619, -2.309], [1.539, 6.531, -2.309], [0.0, 3.265, -2.309], [-1.539, 2.177, -2.309], [3.079, 3.265, -2.309], [-6.157, 4.354, -0.77], [-1.539, 5.442, -0.77], [3.079, 4.354, -0.77], [1.539, 1.088, -0.77], [-3.079, 4.354, -0.77], [1.539, 5.442, -0.77], [0.0, 4.354, -0.77], [-1.539, 1.088, -0.77], [1.539, 2.177, 0.77], [0.0, 7.619, 0.77], [-1.539, 2.177, 0.77], [3.079, 3.265, 0.77], [-1.539, 6.531, 0.77], [-3.079, 3.265, 0.77], [1.539, 6.531, 0.77], [0.0, 3.265, 0.77], [3.079, 4.354, 2.309], [1.539, 1.088, 2.309], [0.0, 4.354, 2.309], [-1.539, 1.088, 2.309], [-6.157, 4.354, 2.309], [-1.539, 5.442, 2.309], [-3.079, 4.354, 2.309], [1.539, 5.442, 2.309], [-1.539, 2.177, 3.848], [3.079, 3.265, 3.848], [1.539, 6.531, 3.848], [0.0, 3.265, 3.848], [1.539, 2.177, 3.848], [0.0, 7.619, 3.848], [-1.539, 6.531, 3.848], [-3.079, 3.265, 3.848], [0.002, 4.35, 5.394], [-1.539, 1.086, 5.383], [-3.08, 4.353, 5.393], [1.538, 5.442, 5.388], [3.077, 4.354, 5.392], [-4.619, 5.44, 5.386], [0.0, -0.003, 5.394], [-1.538, 5.438, 5.382], [-1.543, 6.533, 6.915], [-1.539, 2.18, 6.918], [1.54, 2.177, 6.925], [1.541, 6.534, 6.926], [-0.002, 7.614, 6.937], [3.076, 3.267, 6.936], [0.001, 3.262, 6.938], [-3.077, 3.266, 6.938], [-1.538, 5.422, 8.436], [4.619, 5.42, 8.437], [1.538, 5.425, 8.455], [1.538, 1.071, 8.456], [3.076, 4.338, 8.501], [-6.154, 4.335, 8.5], [-3.081, 4.338, 8.501], [0.002, 4.336, 8.502], [-1.54, 2.134, 9.979], [-1.54, 6.488, 9.979], [1.54, 2.144, 10.005], [1.539, 6.498, 10.005], [0.001, 7.644, 10.064], [3.077, 3.292, 10.064], [-3.08, 3.291, 10.064], [0.002, 3.29, 10.065], [4.618, 4.126, 11.656], [-1.539, 4.125, 11.656], [-4.618, 4.088, 11.81], [1.54, 4.088, 11.81], [-3.107, 6.238, 12.969], [3.05, 6.238, 12.969], [0.029, 6.238, 12.969], [0.029, 1.884, 12.969], [3.219, 4.056, 14.293], [-2.938, 4.056, 14.293], [-0.138, 8.41, 14.293], [-0.138, 4.056, 14.293], [1.54, 6.247, 15.517], [1.54, 1.894, 15.517], [-1.539, 1.881, 15.774], [-1.539, 6.235, 15.774], [2.977, 4.072, 16.854], [-3.18, 4.072, 16.854], [0.102, 8.426, 16.854], [0.102, 4.072, 16.854], [0.104, 1.896, 18.167], [0.104, 6.249, 18.167], [2.976, 6.249, 18.167], [-3.181, 6.249, 18.167], [4.618, 4.058, 19.248], [-1.539, 4.058, 19.248], [-4.617, 4.071, 19.505], [1.54, 4.071, 19.505]]}}], "notes_on_the_results": {"notes": ["the search could add or remove atoms at the chemical potentials given, as if from a reservoir, and the interface energy includes what that gained; had the two crystals been their only source, with pure elements left over, the same cells would give 2.34 J/m², or less if those elements reacted in turn"]}, "run_times": ["structure search with the learned potential PET-MAD, 2 runs (76 to 144 atoms): 426 to 732 s each on 16 vCPUs (AMD EPYC).", "r²SCAN relaxation in our DFT code, 2 runs (76 to 144 atoms): 190 to 352 s each on 16 vCPUs (AMD EPYC).", "r²SCAN single point in our DFT code (76 atoms): 96 s on 16 vCPUs (AMD EPYC).", "r²SCAN single point in our DFT code (144 atoms): 81 s on 16 vCPUs (AMD EPYC)."]}